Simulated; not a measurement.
{"formula": "Sn5(PO4)6", "space_group": "R-3", "property": "Mössbauer parameters", "of": {"nucleus": "119Sn"}, "method": {"name": "r²SCAN", "program": "dft", "known_error": "In our tests its isomer shifts missed 27 measured ones by 0.12 mm/s on average, and its splittings were typically a quarter off, and too large for tin(II)."}, "notes": ["The parameters are for atoms at rest. Velocities are for the γ ray of 23.87 keV. The splitting has the sign of eQVzz, for the excited level's tabulated quadrupole moment Q of −132 mb (Stone, IAEA, INDC(NDS)-0833, 2021). A site's number counts its element's sites in the structure's order.", "The isomer shift is against CaSnO₃ or SnO₂, from the density at the nucleus by a straight line that is fitted to the measured shifts of 27 sites. How well it ranks similar crystals hasn't been tested.", "Spin–orbit coupling is left out, which can move the gradients at and beside Sn. In our tests it moved some heavy elements' by next to nothing, and Bi's in Bi₂Se₃ by over half.", "The remaining notes are on the crystal's structure and ground state.", "The gap in r²SCAN is typically 20 to 30% too narrow, by our tests."], "structure": {"cell": {"a": 8.372, "c": 23.196}, "sites": [["Sn", "3a", 0, 0, 0], ["Sn", "6c", 0, 0, 0.1482], ["Sn", "6c", 0, 0, 0.3499], ["P", "18f", 0.0015, 0.2896, 0.7487], ["O", "18f", 0.0082, 0.8012, 0.1935], ["O", "18f", 0.0318, 0.1978, 0.0884], ["O", "18f", 0.0825, 0.225, 0.3999], ["O", "18f", 0.0874, 0.2294, 0.7008]], "relaxed_in": "r²SCAN", "starting_structure": "a guess, made by putting other elements into another crystal's structure, and relaxing or resizing it with learned potentials"}, "values": {"sites": {"Sn1": {"isomer_shift_mm_per_s": 4.6, "quadrupole_splitting_mm_per_s": 0.81, "Vzz_1e21_V_per_m2": -9.75, "asymmetry": 0, "Vzz_axis": "along c"}, "Sn2": {"isomer_shift_mm_per_s": -0.28, "quadrupole_splitting_mm_per_s": 0.21, "Vzz_1e21_V_per_m2": -2.51, "asymmetry": 0, "Vzz_axis": "along c"}, "Sn3": {"isomer_shift_mm_per_s": -0.29, "quadrupole_splitting_mm_per_s": 0.0, "Vzz_1e21_V_per_m2": 0.046, "asymmetry": 0, "Vzz_axis": "along c"}}, "mean_isomer_shift_mm_per_s": 0.69}, "ground_state": {"method": "r²SCAN", "program": "dft", "energy_above_hull_meV_per_atom": 0, "magnetic_order": "none"}, "notes_on_the_results": {"notes": ["By Löwdin's projections, Sn1's valence shell holds 1.95 s and 0.89 p electrons, of which the p orbital along the axis of Vzz holds 0.36 electrons, and the two across it 0.26 each on average; Sn2's valence shell holds 0.74 s and 1.37 p electrons, of which the p orbital along the axis of Vzz holds 0.47 electrons, and the two across it 0.45 each on average; Sn3's valence shell holds 0.74 s and 1.37 p electrons, of which the p orbital along the axis of Vzz holds 0.46 electrons, and the two across it 0.46 each on average. These counts move charge from anions to cations, so they compare only between sites with like neighbours, and to about 0.03 electron. In our tests an imbalance of under 0.2 electron followed the gradient poorly. In a few test crystals an s electron was worth about +3.6 mm/s of shift, and a p electron −0.4."]}, "run_times": {"this_property": ["r²SCAN single point with electric field gradients (35 atoms, 98 k-points): 8 s on 16 vCPUs (AMD EPYC).", "r²SCAN single point (35 atoms, 98 k-points): 14 s on 16 vCPUs (AMD EPYC).", "Together these used 5.9 vCPU-minutes."]}}